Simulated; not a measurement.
{"title": "A matched pair for the selective deposition of Ru: Ru(PhEt)(Et-chd), with no inhibitor, on oxidised Co and on SiO₂", "precursor": "Ru(PhEt)(Et-chd) [(1-ethyl-1,4-cyclohexadiene)(ethylbenzene)ruthenium]", "co-reactant": "H₂ [hydrogen]", "series": ["Selective deposition: Ru(PhEt)(Et-chd) [(1-ethyl-1,4-cyclohexadiene)(ethylbenzene)ruthenium], with no inhibitor, on two surfaces. The first is each member in turn, and the second is amorphous SiO₂ with 4.1 OH per nm²", "Selective deposition: each precursor, with no inhibitor, on two surfaces. The first is wurtzite CoO(0001) with 5.7 bridging OH per nm² (a model of cobalt's native oxide), and the second is amorphous SiO₂ with 4.1 OH per nm²"], "method": "Plane-wave PAW DFT, on periodic slabs. Learned potentials quenched any glass and proposed the poses and paths, and r²SCAN+rVV10 refined the lowest, so it gives the structures, bond lengths and charges. The other functionals' energies are single points on those structures, with hybrids only where the slab has a gap. A lower pose or path may exist, and only a few sorts of first reaction were searched.", "known_errors": "Such calculations failed our test of whether they predict a measured selectivity. A kinetic rule, which we fixed beforehand, turned their energies into a call of growth on one surface, on the other, or with no selectivity. It was right for 22 of 50 published cases (44%), where always saying “no selectivity” is right for 25. Of the 25 selective cases it got 6 and had 3 backwards, and it called 9 of the other 25 selective. Where all the functionals agreed it was right for 19 of 38. On 24 further cases it got 11, as does that same guess. This tests the slabs, the energies and that rule together, and says nothing of any one energy's accuracy. The simpler comparisons of rates that are given here weren't tested themselves, and neither they nor the methods' agreement should be read as a forecast of whether or where a film grows. Each surface is one small, ideal patch, which is taken to stay as it is. A rate is that of the most reactive site that was found, however scarce, so a face with few such sites can seem as reactive as one with many. Steps, grain boundaries, dirt, later reactions, the precursor's decomposition in the gas and the growth of nuclei are left out, so a ratio of first steps' rates isn't a film's selectivity. This method's transition states missed our check against measurements: r²SCAN+rVV10 put 18 of 19, mostly of small molecules on silicon and metals, lower against the gas than experiments do, and was off by 0.38 eV on average (76% of their mean size, or 3.7 decades in a rate at 250 °C), and rev-vdW-DF2 by 0.30 eV (59%). A second check judged r²SCAN+rVV10's mean errors by pass marks that we fixed beforehand. Its measurements are mostly of small molecules, and its desorptions mostly of weakly bound ones, near 200 K. The 55 free-energy barriers to desorption from metals were 22% off, mostly too high, which passes, but is no better than guessing one value for all (rev-vdW-DF2 was 30% off, mostly too low, and misses). Without Au and Ag r²SCAN+rVV10's error is 32%, which would miss. The 31 on bare oxides and graphite were 18% off, which passes (rev-vdW-DF2 was 29% off, and misses). The 20 prefactors of desorption were 1.5 decades off, mostly too high, which only just passes, but is no better than guessing one value for all. The 16 free-energy barriers to a first reaction on metals were 26% off, mostly too low, which misses (rev-vdW-DF2 was 26% off, mostly too low, and misses). The 14 free-energy barriers to a layer's decomposition on metals were 51% off, mostly too high, which misses, and is no better than guessing one value for all (rev-vdW-DF2 was 50% off, and misses). The worst was four times too high, in a perfect layer that left its fragments no free site, and 3 more layers gave no value. The 10 chances that a precursor reacts at a collision were 4.2 decades off, too high in 8, which misses, and is no better than guessing one value for all (rev-vdW-DF2 was 4.0 decades off, too high in 8, and misses). About half of those references are our estimates from the dose that saturates a face, whereas the calculation is for its best site. The 12 chances that H₂ or CH₄ reacts at a collision with a metal were 1.6 decades off, too high in 12, which passes (rev-vdW-DF2 was 1.0 decades off, too high in 10, and passes). The 43 full layers' densities were 27% off, which misses. On metals the outcome was right for 42 of 43 molecules that react on heating, and 18 of 27 that leave whole, which misses. Another 5 of its slowest cases hadn't ended. No rate was checked for a precursor of Mo, Ru or Hf, on a native oxide, or for any precursor on a layer. On the cobalt oxide, rev-vdW-DF2 and optB88-vdW nearly close the slab's gap (to 0.1 and 0.2 eV, against 0.9 in r²SCAN+rVV10 and 2.6 in HSE06-D3(BJ)), so their values there deserve less trust. For two layers' loss by heat they put the products 0.4 to 1.1 eV (18 to 36%) below r²SCAN+rVV10's, where HSE06-D3(BJ) put them 0.3 eV above. The SiO₂ slab isn't in its lowest form. The values here count from the slab as it was prepared, unless they say otherwise.", "definitions": "Energies are electronic ones, in eV, with no zero-point term. A binding energy, a top and a reaction energy count from the surface and the molecule apart, and are negative where they lie lower. A reaction's top is its highest saddle, or what stands in for one, and its products may lie higher still. Its barrier is that top above the whole molecule's bound state, as it's given. No barrier was searched between that state and the gas or a path's start, so the desorption barrier is taken as the binding's size. A reaction's values are those of the site where its path was followed, and its product may lie lower at another. A table of the fastest reaction's rates takes each method's own fastest at each temperature. A star marks what is bound to the surface, and ·H a molecule or ligand that has taken up a hydrogen.", "rates": {"about": "Rates are by transition-state theory, from each named method's energies on r²SCAN+rVV10's structures, with a value for each temperature. The spread is the range of the methods' logarithms. rev-vdW-DF2 and optB88-vdW are close kin, so their agreement shows little. Gases are ideal, with their translation, rigid rotation, symmetry number and spin. Calculated vibrations are r²SCAN+rVV10's harmonic ones, of the whole molecule and of the surface's light atoms that it engages. A small imaginary one counts as real, and any under 50 cm⁻¹ is raised to that. Estimated vibrations come from a rule of ours, which turns a gas's rigid motions into soft vibrations and is fitted to calculated ones, so their prefactors are only typical ones. On 919 calculated states, most of them outside that fit, it misses the free energy's thermal part by 12% on average (about 13-fold in a rate at 280 °C), and by far more with bulky ligands, so it's shifted to match a like calculated state where there is one. Where H₂ meets a precursor's fragment, the estimate for a top or an added product is instead the median of the like calculated ones, which misses those by 7% on average. Every site is taken to cover 0.2 nm², to match the calculated one, to ignore its neighbours and to trap each molecule that strikes it while it's empty. Desorption follows from that by detailed balance. “At once” marks a constant over kT/h, about 10¹³ s⁻¹, where this theory fails and no spread is given. A reaction's rate is how fast an unreacted site is converted for good, if that were its only reaction. A product can fall back until its by-product leaves, or until a further step uses it up, which is assumed to take a second. Only the time that a site spends unreacted is counted, so a rate can exceed that step's. The rate includes the wait for a molecule, so it can't exceed the collisions, and methods that all reach that limit may still differ on the barrier. Tunnelling, other conformers and a weakly bound molecule's free gliding are left out, so the spread isn't the whole error. These are single steps on an ideal face, and not rates of growth.", "celsius": [150, 250, 350], "pressures_Pa": {"precursor": 10, "co-reactant": 100}}, "surfaces": {"oxidised Co": {"is": "wurtzite CoO(0001) with 5.7 bridging OH per nm² (a model of cobalt's native oxide)", "note": "A real native oxide is disordered, has the metal beneath it, and is closer to Co(OH)₂ and rock-salt CoO, whose Co has six bonds. Wurtzite stands in for those because a rock-salt slab had several orbital states within about 0.1 eV, between which repeated runs differed. No Hubbard U is applied to Co.", "slab's_band_edges_from_the_vacuum_eV": {"r²SCAN+rVV10": {"highest_filled": -4.19, "lowest_empty": -3.25}, "HSE06-D3(BJ)": {"highest_filled": -5.26, "lowest_empty": -2.65}}}, "SiO₂": {"is": "amorphous SiO₂ with 4.1 OH per nm²", "note": "This is one patch of 1.5 nm² of one glass, whose sites differ from each other and from other patches'. It has strained small rings, and hollows about 5 Å deep.", "its_form_here": "These are the values of another form of the surface, 0.02 eV below the prepared one in r²SCAN+rVV10, to which it relaxed once a molecule was taken off.", "slab's_band_edges_from_the_vacuum_eV": {"r²SCAN+rVV10": {"highest_filled": -7.92, "lowest_empty": -1.73}, "HSE06-D3(BJ)": {"highest_filled": -8.86, "lowest_empty": -1.54}}}}, "precursor_on_the_clean_surfaces": {"oxidised Co": {"cell": "1.40 nm², 120 atoms before the gas, 1×1 k-points and 540 eV", "doubts": ["Some of these results are doubtful; see the notes after them."], "whole_molecule": {"shortest_distances_Å": {"its Ru to the face's H": 2.71}, "its_most_stretched_bond": "Ru–C, by 5%", "bader_charge_of_the_bound_molecule_e": 0.01, "binding_energy_eV": {"r²SCAN+rVV10": -1.07, "rev-vdW-DF2": -0.82, "optB88-vdW": -1.16, "HSE06-D3(BJ)": -1.04, "spread": "0.34 eV (32%)"}, "vibrations": "calculated", "desorption": {"log10_prefactor_per_second_at_250_C": 18.4, "log10_rate_constant_per_second": {"r²SCAN+rVV10": [6.9, 9.2, 10.6], "rev-vdW-DF2": [9.9, 11.5, 12.6], "optB88-vdW": [5.8, 8.2, 9.9], "HSE06-D3(BJ)": [7.3, 9.5, 10.9], "spread": [4.1, 3.3, 2.7]}}}, "fastest_reaction_by_r²SCAN+rVV10_at_250_C": {"equation": "Ru(PhEt)(Et-chd) → Ru(PhEt)* + Et-chd", "sort": "loss of its Et-chd to the gas", "lengths_at_its_top_Å": {"Ru–C, parting": 2.99, "Ru–O, forming": 2.07}, "barrier_eV": {"r²SCAN+rVV10": 1.31, "rev-vdW-DF2": 1.14, "optB88-vdW": 1.04, "HSE06-D3(BJ)": 1.44, "spread": "0.40 eV (31%)"}, "top_eV": {"r²SCAN+rVV10": 0.24, "rev-vdW-DF2": 0.32, "optB88-vdW": -0.12, "HSE06-D3(BJ)": 0.41, "spread": "0.53 eV (221%)"}, "the_same_with_the_product_settled_to_a_lower_form_which_the_rates_do_not_use_eV": {"r²SCAN+rVV10": 0.1, "rev-vdW-DF2": -0.07, "optB88-vdW": -0.3, "HSE06-D3(BJ)": 0.46, "spread": "0.76 eV (760%)"}, "desorption_barrier_of_the_by_product_eV": {"r²SCAN+rVV10": 0.78, "rev-vdW-DF2": 0.61, "optB88-vdW": 0.87, "HSE06-D3(BJ)": 0.79, "spread": "0.26 eV (33%)"}, "vibrations": "calculated", "log10_prefactor_per_second_at_250_C": 13.7}, "log10_rate_of_the_fastest_reaction_per_site_per_second": {"r²SCAN+rVV10": [-4.9, -4.1, -3.6], "rev-vdW-DF2": [-5.8, -4.9, -4.2], "optB88-vdW": [-0.6, -0.7, -0.7], "HSE06-D3(BJ)": [-6.9, -5.8, -5.0], "spread": [6.3, 5.1, 4.3]}, "other_reactions": [{"equation": "Ru(PhEt)(Et-chd) → C₁₆H₂₁Ru* + H*, by C–H scission, and then H₂O leaves to the gas, taking the face's OH with it", "doubts": ["Some of these results are doubtful; see the notes after them."], "r²SCAN+rVV10": {"top_eV": 0.22}, "notes_on_the_results": {"doubts": ["Its by-product was taken away and the rest relaxed. A short scan of any bond that held it met nothing harder than the reaction itself, but no saddle was searched for, so the rate is an upper limit.", "A path with a saddle 0.56 eV lower was passed over, for its poorer product or its other stages."]}}, {"equation": "O–H* + Ru(PhEt)(Et-chd) → O–Ru(PhEt)(Et-chd·H)*", "doubts": ["Some of these results are doubtful; see the notes after them."], "r²SCAN+rVV10": {"top_eV": 0.38, "reaction_energy_eV": -0.59}, "notes_on_the_results": {"doubts": ["At 250 °C its product mostly falls back.", "Another proposed path, which might be lower, came to nothing in DFT.", "On its path the molecule comes near its periodic image, so the values include that contact."]}}], "notes_on_the_results": {"doubts": ["The bound molecule comes within 2.7 Å of its periodic image, so its energy includes that contact."]}}}, "co_reactant_on_the_clean_surface": {"oxidised Co": {"cell": "1.40 nm², 120 atoms before the gas, 1×1 k-points and 540 eV", "whole_molecule": {"shortest_distances_Å": {"its H to the face's Co": 2.86}, "bader_charge_of_the_bound_molecule_e": -0.01, "binding_energy_eV": {"r²SCAN+rVV10": -0.11, "rev-vdW-DF2": -0.05, "optB88-vdW": -0.08, "HSE06-D3(BJ)": -0.12, "spread": "0.07 eV (64%)"}, "vibrations": "calculated", "desorption": {"log10_rate_constant_per_second": {"r²SCAN+rVV10": [12.8, 12.9, 12.9], "rev-vdW-DF2": ["at once", "at once", "at once"], "optB88-vdW": ["at once", "at once", 13.1], "HSE06-D3(BJ)": [12.7, 12.8, 12.8]}}}, "fastest_reaction_by_r²SCAN+rVV10_at_250_C": {"equation": "OH* + H₂ → H* + H₂O (one of its paths)", "doubts": ["Some of these results are doubtful; see the notes after them."], "sort": "condensation of its H–H with the face's O–H group", "lengths_at_its_top_Å": {"H–H, parting": 0.81, "H–O, forming": 1.74, "Co–H, forming": 1.81}, "barrier_eV": {"r²SCAN+rVV10": 0.41, "rev-vdW-DF2": 0.33, "optB88-vdW": 0.36, "HSE06-D3(BJ)": 0.44, "spread": "0.11 eV (27%)"}, "top_eV": {"r²SCAN+rVV10": 0.3, "rev-vdW-DF2": 0.28, "optB88-vdW": 0.28, "HSE06-D3(BJ)": 0.32, "spread": "0.04 eV (13%)"}, "reaction_energy_with_the_by_product_in_the_gas_eV": {"r²SCAN+rVV10": 0.99, "rev-vdW-DF2": 0.51, "optB88-vdW": 0.64, "HSE06-D3(BJ)": 0.97, "spread": "0.48 eV (48%)"}, "desorption_barrier_of_the_by_product_eV": {"r²SCAN+rVV10": 1.15, "rev-vdW-DF2": 0.73, "optB88-vdW": 0.81, "HSE06-D3(BJ)": 1.19, "spread": "0.46 eV (40%)"}, "vibrations": "calculated and estimated", "notes_on_the_results": {"doubts": ["Its top has no imaginary vibration among the atoms that were moved, so it's very flat, or needs more of the face to move."]}}, "log10_rate_of_the_fastest_reaction_per_site_per_second": {"r²SCAN+rVV10": [-5.0, -2.7, -1.1], "rev-vdW-DF2": [-0.1, 0.9], "optB88-vdW": [-0.9, 0.5, 1.3], "HSE06-D3(BJ)": [-4.8, -2.5, -1.0]}, "other_reactions": [{"equation": "H₂ → H* + H*", "r²SCAN+rVV10": {"top_eV": 0.29, "reaction_energy_eV": -0.16}, "notes_on_the_results": {"doubts": ["At 250 °C its product mostly falls back."]}}, {"equation": "OH* + H₂ → H* + H₂O (one of its paths)", "doubts": ["Some of these results are doubtful; see the notes after them."], "r²SCAN+rVV10": {"top_eV": 0.2, "reaction_energy_with_the_by_product_in_the_gas_eV": 1.33, "the_same_with_the_product_settled_to_a_lower_form_which_the_rates_do_not_use_eV": 0.99}, "notes_on_the_results": {"doubts": ["Its rate has the by-product leave before the product takes its settled form. If the two go together, the reaction may last more readily than its rate says, by up to 3.2 decades in r²SCAN+rVV10 at 250 °C."]}}]}}, "co_reactant_on_what_the_precursor_leaves_at_250_C": {"oxidised Co": {"the_fragment": "It's the product of Ru(PhEt)(Et-chd) → Ru(PhEt)* + Et-chd. The fragment is taken as given. By r²SCAN+rVV10 at 250 °C and 10 Pa it forms at 10^-4.1 s⁻¹ for each site. An atom that is called the face's may be the fragment's.", "cell": "1.40 nm², 139 atoms before the gas, 1×1 k-points and 540 eV", "doubts": ["Some of these results are doubtful; see the notes after them."], "whole_molecule": {"shortest_distances_Å": {"its H to the face's O": 2.36}, "bader_charge_of_the_bound_molecule_e": -0.01, "binding_energy_eV": {"r²SCAN+rVV10": -0.12, "rev-vdW-DF2": -0.09, "optB88-vdW": -0.15, "HSE06-D3(BJ)": -0.03, "spread": "0.12 eV (100%)"}, "vibrations": "calculated", "desorption": {"log10_prefactor_per_second_at_250_C": 13.2, "log10_rate_constant_per_second": {"r²SCAN+rVV10": [12.8, 12.9, 13.0], "rev-vdW-DF2": ["at once", "at once", "at once"], "optB88-vdW": [12.5, 12.6, 12.7], "HSE06-D3(BJ)": ["at once", "at once", "at once"]}}}, "fastest_reaction_by_r²SCAN+rVV10_at_250_C": {"equation": "Ru(PhEt)* + H₂ → Ru(H₂)* + PhEt, with the co-reactant's H–H bond parted", "doubts": ["Its top is the highest structure on the lowest way through all that DFT's search calculated, and may be no true saddle.", "Some of these results are doubtful; see the notes after them."], "sort": "displacement of the fragment's PhEt", "lengths_at_its_top_Å": {"Ru–C, parting": 2.34, "Ru–H, forming": 2.48}, "reaction_energy_with_the_by_product_in_the_gas_eV": {"r²SCAN+rVV10": 1.12, "rev-vdW-DF2": 0.95, "optB88-vdW": 1.0, "HSE06-D3(BJ)": 1.12, "spread": "0.17 eV (15%)"}, "the_same_with_the_product_settled_to_a_lower_form_which_the_rates_do_not_use_eV": {"r²SCAN+rVV10": 0.61, "rev-vdW-DF2": 0.73, "optB88-vdW": 0.78, "HSE06-D3(BJ)": 0.52, "spread": "0.26 eV (43%)"}, "vibrations": "calculated and estimated", "log10_prefactor_per_second_at_250_C": 10.4, "notes_on_the_results": {"doubts": ["An approximate top stands in for its transition state, so its rate is rough."]}}, "notes_on_the_results": {"doubts": ["The face has rearranged under the bound molecule, in that 1 of its Co–O and 1 of its Ru–O bonds parted. The binding includes that, and no barrier to it was searched for.", "D3's coefficients for Ru switch near these structures, by a step of about 0.14 eV for each such atom, so HSE06-D3(BJ)'s values are less sure."]}}, "SiO₂": {"the_fragment": "It's the product of O–H* + Ru(PhEt)(Et-chd) → O–Ru(PhEt)(Et-chd·H)*. The fragment is taken as given. By r²SCAN+rVV10 at 250 °C and 10 Pa it forms at 10^3.9 s⁻¹ for each site, and falls back at 10^7.6 s⁻¹. That first reaction has doubts of its own. ·H₂ marks a ligand that has taken up two hydrogens. An atom that is called the face's may be the fragment's.", "cell": "1.45 nm², 140 atoms before the gas, 1×1 k-points and 540 eV", "whole_molecule": {"shortest_distances_Å": {"its H to the face's O": 2.64}, "bader_charge_of_the_bound_molecule_e": 0.0, "binding_energy_eV": {"r²SCAN+rVV10": -0.07, "rev-vdW-DF2": -0.08, "optB88-vdW": -0.11, "HSE06-D3(BJ)": -0.09, "ωB97M-V": -0.09, "spread": "0.04 eV"}, "vibrations": "calculated", "desorption": {"log10_rate_constant_per_second": {"r²SCAN+rVV10": ["at once", "at once", "at once"], "rev-vdW-DF2": ["at once", "at once", "at once"], "optB88-vdW": [12.9, 12.9, 13.0], "HSE06-D3(BJ)": ["at once", "at once", 13.1], "ωB97M-V": ["at once", "at once", 13.1]}}}, "fastest_reaction_by_r²SCAN+rVV10_at_250_C": {"equation": "Ru(PhEt)(Et-chd·H)* + H₂ → RuH(PhEt)(Et-chd·H)* + H*, with that H on an atom that held the fragment, and then RuC₁₆H₂₄ leaves to the gas", "doubts": ["Some of these results are doubtful; see the notes after them."], "sort": "scission of its H–H bond across the fragment's bond to the face", "lengths_at_its_top_Å": {"H–H, parting": 0.75, "H–O, forming": 2.53, "Ru–H, forming": 3.1}, "reaction_energy_with_the_by_product_in_the_gas_eV": {"r²SCAN+rVV10": 1.11, "rev-vdW-DF2": 1.04, "optB88-vdW": 1.51, "HSE06-D3(BJ)": 1.09, "ωB97M-V": 1.23, "spread": "0.47 eV (42%)"}, "desorption_barrier_of_the_by_product_eV": {"r²SCAN+rVV10": 1.49, "rev-vdW-DF2": 1.35, "optB88-vdW": 1.76, "HSE06-D3(BJ)": 1.61, "ωB97M-V": 1.59, "spread": "0.41 eV (28%)"}, "vibrations": "calculated and estimated", "log10_prefactor_per_second_at_250_C": 12.2, "notes_on_the_results": {"doubts": ["Its saddle is very loose, or another motion's.", "Its by-product was taken away and the rest relaxed. A short scan of any bond that held it met nothing harder than the reaction itself, but no saddle was searched for, so the rate is an upper limit.", "A path with a saddle 0.68 eV lower was passed over, for its poorer product or its other stages."]}}, "other_reactions": [{"equation": "Ru(PhEt)(Et-chd·H)* + H₂ → RuH(PhEt)* + Et-chd·H₂", "r²SCAN+rVV10": {"reaction_energy_with_the_by_product_in_the_gas_eV": 0.34}, "notes_on_the_results": {"doubts": ["A path with a saddle 0.34 eV lower was passed over, for its poorer product or its other stages."]}}, {"equation": "Ru(PhEt)(Et-chd·H)* + H₂ → Ru(Et-chd·H)(H₂)* + PhEt", "doubts": ["Some of these results are doubtful; see the notes after them."], "r²SCAN+rVV10": {"reaction_energy_with_the_by_product_in_the_gas_eV": 1.36}, "notes_on_the_results": {"doubts": ["Its top is a constrained structure, and no saddle."]}}]}}, "comparison": {"about": "These are calculated steps on ideal slabs, and no forecast of whether or where a film grows, even where the methods agree. A rule that we built on such steps called 22 of 50 published cases of selective deposition rightly (44%), where always saying “no selectivity” gets 25. What follows comes from the same states as the rates above. The precursor's uptake is how often an empty site gains it for at least a second. Where the bound molecule stays that long, every collision is assumed to count, less any that a calculated saddle before that state turns back. Otherwise it's the collisions times the chance of its likeliest reaction that leaves its central atom there. It has a range where a product can fall back or carry that atom off, or where the whole molecule, if it ignored its neighbours, would fill most sites but leaves within a second, as the further step that uses that state up takes a second or no time. Where r²SCAN+rVV10 has a by-product leave within that second, its calculated exit is the further step, and gives no range.", "log10_of_the_precursor's_uptake_on_oxidised Co_over_that_on_SiO₂": {"r²SCAN+rVV10": ["-9.1 to -4.7", "-8.0 to -0.8", "-6.8 to 0.8"], "rev-vdW-DF2": ["-9.5 to -3.4", "-7.6 to 0.2", "-6.2 to 1.0"], "optB88-vdW": [-3.9, "-4.8 to -0.2", "-4.8 to 1.1"], "HSE06-D3(BJ)": ["-11.1 to -6.0", "-9.7 to -1.8", "-8.2 to -0.1"], "spread": [7.2, 4.9, 3.4]}, "at_250_C": "By r²SCAN+rVV10, on oxidised Co the precursor is taken up by reacting (Ru(PhEt)(Et-chd) → Ru(PhEt)* + Et-chd), at about 10^-4 s⁻¹. On oxidised Co that reaction may have an easier way than the one that is given, so the rate may be too low. On SiO₂ the precursor is taken up by reacting (O–H* + Ru(PhEt)(Et-chd) → O–Ru(PhEt)(Et-chd·H)*), at very roughly 10^-3 s⁻¹, or at very roughly 10^4 s⁻¹ if that product, which can fall back, is used up at once. On SiO₂ the top is approximate, so the rate is rough. On SiO₂ part of that reaction's way has no calculated top, so the rate may be too high. On SiO₂ that reaction may have an easier way than the one that is given, so the rate may be too low. Its calculated uptake is left undecided between the two by r²SCAN+rVV10, rev-vdW-DF2 and optB88-vdW, but at least tenfold faster on SiO₂ by HSE06-D3(BJ)."}, "run_times": {"about": "Measured hours of all the calculations that this pair draws on, most of which other records share. A card is a GPU.", "programs": ["dft", "dft", "PET-MAD-S 1.6.0", "PET-OMat-S 1.0.0", "simple-dftd3 1.7"], "r²SCAN+rVV10": {"core_hours": 4100.02, "card_hours": 1.84}, "rev-vdW-DF2": {"core_hours": 60.07}, "optB88-vdW": {"core_hours": 62.65}, "HSE06-D3(BJ)": {"core_hours": 391.61, "card_hours": 0.31}, "ωB97M-V": {"core_hours": 180.86, "card_hours": 0.37}, "searches, and other runs": {"core_hours": 549.88, "card_hours": 0.59}}}